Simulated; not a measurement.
{"formula": "MgCu4Ag", "space_group": "F-43m", "property": "electric field gradients and quadrupole couplings", "method": {"name": "r²SCAN", "program": "dft", "known_error": "In our tests on 74 crystals, 83 quadrupole couplings of various elements lay typically 10% from the measured ones, and within 25% four times in five, though small ones can be far off."}, "notes": ["The gradients are for atoms at rest. Vzz is the tensor's principal value of largest size. A coupling is the size of eQVzz/h, for the isotope's tabulated quadrupole moment Q (Stone, IAEA, INDC(NDS)-0833, 2021)."], "structure": {"cell": {"a": 6.901}, "sites": [["Mg", "4a", 0, 0, 0], ["Cu", "16e", 0.625, 0.625, 0.625], ["Ag", "4c", 0.25, 0.25, 0.25]], "relaxed_in": "r²SCAN", "starting_structure": "a calculated one from the Alexandria database"}, "values": {"sites": {"Mg": {"Vzz_1e21_V_per_m2": 0.0}, "Cu": {"Vzz_1e21_V_per_m2": -5.74, "asymmetry": 0.0, "Vzz_axis": "along ⟨111⟩", "isotope": "63Cu", "quadrupole_coupling_size_MHz": 30.6, "highest_NQR_line_MHz": 15.3}, "Ag": {"Vzz_1e21_V_per_m2": 0.0}}}, "ground_state": {"method": "r²SCAN", "program": "dft", "energy_above_hull_meV_per_atom": 14, "magnetic_order": "none"}, "notes_on_the_results": {"notes": ["Among the atoms of Cu, Vzz lies along 4 different directions.", "By Löwdin's projections, Cu's d orbitals hold 9.82 electrons, and dxy + dx²−y² − (dxz + dyz)/2 − dz² is +0.03, with z along the axis of Vzz. These counts move charge from anions to cations, so they compare only between sites with like neighbours, and to about 0.03 electron. A positive imbalance makes Vzz more positive, but uneven p orbitals, which aren't counted, often outweigh it."]}, "run_times": {"this_property": ["r²SCAN single point with electric field gradients, 2 runs (6 atoms): 27 s (13×13×13 k-mesh) and 46 s (17×17×17 k-mesh) on 4 vCPUs (Intel Xeon).", "r²SCAN single point (6 atoms, 10×10×10 k-mesh): 21 s on 4 vCPUs (Intel Xeon).", "Together these used 6.3 vCPU-minutes."]}}